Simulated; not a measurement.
{"formula": "TiV2Cl6", "space_group": "C2/m", "property": "relaxed structure and formation energy", "method": {"name": "r²SCAN+U+rVV10 (U = 1.4 eV on Ti and 1 eV on V)", "program": "dft", "known_error": "On oxides and halides with a U in our tests, it missed measured formation enthalpies by 0.03 eV per atom and volumes by 2% on average. Its competing phases and elements may have used any of our builds. Put on one zero, their energies agreed within 0.13 meV per atom in nine of ten, but about one magnetic run in fifty ended in another state."}, "notes": ["A learned potential took the relaxation's first steps, and DFT finished it. No distortion of lower symmetry was looked for, except any that an order of spins or orbitals brings, so the crystal may be unstable against one.", "The hull is built from a list of measured and predicted phases of these elements, in the same method. Most of those were relaxed by a learned potential and then loosely by DFT, which in a few left the potential's cell as it was.", "The energies of the metals with a U, and of O₂, F₂ and Cl₂, each have a shift that is fitted to measured formation enthalpies.", "A label such as Cl1 counts that element's sites, in the structure's order.", "The formation energy is relative to Ti's fitted energy, V's fitted energy and Cl₂'s fitted energy.", "Our list of phases has no other structure of this formula, so none was compared.", "Its gap is called direct or indirect in the zone of the magnetic cell, which is twice as large as the crystal's primitive cell and folds its bands.", "In our tests on five chlorides and bromides, the gap in r²SCAN with a U was up to 1.5 eV too narrow.", "r²SCAN+U+rVV10 can choose the wrong magnetic order, or give one to a crystal that really has none."], "caution": "Some of these results are doubtful; see the notes after them.", "values": {"formation_energy_eV_per_atom": -1.708, "energy_above_hull_meV_per_atom": 1, "band_gap_eV": 2.14, "gap_is_direct": false, "least_direct_gap_eV": 2.27, "density_g_per_cm3": 3.04, "volume_Å3_per_atom": 22.0, "magnetic_order": "antiferromagnetic", "kind_of_order_is_decided_in_this_method": true, "net_moment_μB_per_formula_unit": 0.0, "dimensions_of_bonding": 2, "is_polar": false, "nearest_neighbours_Å": {"V–Cl": 2.49, "Ti–Cl": 2.54}, "neighbours": {"Ti": "6 Cl (4 at 2.54 and 2 at 2.56 Å) [TiCl₆ octahedron, angles 87 to 93°]", "V": "6 Cl (1 at 2.49 and 5 at 2.50 Å) [VCl₆ octahedron, angles 86 to 94°]", "Cl1": "2 V at 2.50 Å and 1 Ti at 2.56 Å", "Cl2": "3 V (1 at 2.49 and 2 at 2.50 Å)", "Cl3": "1 V at 2.50 Å and 2 Ti at 2.54 Å"}, "shortest_distances_of_other_pairs_Å": {"V–V": 3.58, "Ti–V": 3.63, "Ti–Ti": 3.65}, "lowest_mixture_of_other_formulas": [{"formula": "VCl2", "space_group": "P-3m1", "share_of_atoms": 0.667, "formation_energy_eV_per_atom": -1.623, "structure_is_from": "the Materials Project"}, {"formula": "TiCl2", "space_group": "P-3m1", "share_of_atoms": 0.333, "formation_energy_eV_per_atom": -1.881, "structure_is_from": "the Materials Project"}], "energy_above_that_mixture_meV_per_atom": 1}, "structure": {"cell": {"a": 13.106, "b": 3.655, "c": 8.557, "beta": 104.95}, "sites": [["Ti", "2a", 0, 0, 0], ["V", "4i", 0.3324, 0, 0.6645], ["Cl", "4i", 0.0343, 0, 0.308], ["Cl", "4i", 0.3015, 0, 0.3646], ["Cl", "4i", 0.361, 0, 0.9643]], "relaxed_in": "r²SCAN+U+rVV10 (U = 1.4 eV on Ti and 1 eV on V)", "before_relaxation": {"source": "a calculated one from the Alexandria database", "space_group": "C2/m", "cell": {"a": 13.84, "b": 3.579, "c": 9.449, "beta": 115.6}, "sites": [["Ti", "2a", 0, 0, 0], ["V", "4i", 0.3422, 0, 0.6783], ["Cl", "4i", 0.0265, 0, 0.2803], ["Cl", "4i", 0.2958, 0, 0.3911], ["Cl", "4i", 0.3616, 0, 0.9488]]}}, "notes_on_the_results": {"notes": ["Through its 6 Cl, Ti shares edges with 2 Ti and 4 V. Through its 6 Cl, V shares edges with 2 Ti and 4 V.", "The strongest bonds, judged by their lengths, form layers, and the shortest contact between those is Cl–Cl at 3.62 Å.", "Occupations of the d shells' natural orbitals, out of 1 for each spin, with U = 1.4 eV on Ti and 1 eV on V: Ti, majority 0.98, 0.97, 0.15, 0.14, 0.06 and minority 0.13 × 2, 0.04 × 3; V, majority 0.99 × 2, 0.98, 0.16 × 2 and minority 0.13 × 2, 0.04 × 2, 0.03.", "The electrons with a U may settle in several states, and this is the lowest that a search found in this cell."]}, "run_times": {"relaxation_and_ground_state": ["The learned potential PET-OMat, first guess at the structure, which DFT may not use (9 atoms): 11 s on 4 vCPUs (AMD EPYC).", "r²SCAN+U+rVV10 single point, 16 runs: from 7 s (9 atoms, 36 k-points, light settings) to 20 s (18 atoms, 20 k-points, spin-polarised, light settings) on 4 vCPUs, summing to 3.7 min.", "r²SCAN+U+rVV10 single point, 11 runs (spin-polarised, light settings): from 6 s (18 atoms, 18 k-points) to 17 s (18 atoms, 64 k-points) on 16 vCPUs (Intel Xeon), summing to 1.9 min.", "r²SCAN+U+rVV10 search for the lowest filling of the orbitals, 2 runs (spin-polarised, light settings): 37 s (18 atoms, 12 k-points) and 78 s (9 atoms, 16 k-points) on 4 vCPUs (Intel Xeon).", "r²SCAN+U+rVV10 relaxation, 6 runs (spin-polarised): from 8 s (9 atoms, 60 k-points, 2 steps) to 32 s (18 atoms, 40 k-points, 6 steps) on 16 vCPUs (Intel Xeon), summing to 2.2 min.", "r²SCAN+U+rVV10 single point with band energies, 2 runs (18 atoms, 108 k-points, spin-polarised): 11 s (bands at 35 k-points) and 38 s (bands at 61 k-points) on 16 vCPUs.", "Together these used 1.7 vCPU-hours."]}}